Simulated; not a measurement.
{"formula": "C9H8ClN9O6", "space_group": "P-1", "property": "band gap", "method": {"name": "HSE06, without phonons or spin–orbit coupling, but for the values that name the coupling", "program": "dft", "known_error": ""}, "notes": ["Coordinates of k are in the reciprocal axes of the conventional cell."], "values": {"band_gap_eV": 2.54, "gap_type": "direct", "valence_top_at": "zone-boundary point k = (0.5, 0.5, 0.5)", "conduction_bottom_at": "zone-boundary point k = (0.5, 0.5, 0.5)", "least_direct_gap_eV": 2.54, "band_gap_with_spin_orbit_eV": 2.54}, "structure": {"cell": {"a": 7.589, "b": 9.259, "c": 10.13, "alpha": 79.21, "beta": 79.77, "gamma": 88.58}, "sites": [["C", "2i", 0.0489, 0.1573, 0.2156], ["C", "2i", 0.0427, 0.4096, 0.2728], ["C", "2i", 0.0741, 0.5592, 0.2373], ["C", "2i", 0.1006, 0.3115, 0.1845], ["C", "2i", 0.1775, 0.613, 0.1113], ["C", "2i", 0.2077, 0.3745, 0.0604], ["C", "2i", 0.2514, 0.5223, 0.0219], ["C", "2i", 0.3418, 0.0414, 0.6711], ["C", "2i", 0.4005, 0.845, 0.3809], ["H", "2i", 0.0227, 0.631, 0.3076], ["H", "2i", 0.0805, 0.0983, 0.7208], ["H", "2i", 0.1433, 0.0753, 0.1835], ["H", "2i", 0.3356, 0.5649, 0.924], ["H", "2i", 0.306, 0.7548, 0.406], ["H", "2i", 0.3352, 0.3483, 0.5269], ["H", "2i", 0.3784, 0.3788, 0.6724], ["H", "2i", 0.4682, 0.83, 0.6833], ["O", "2i", 0.0214, 0.2446, 0.4769], ["O", "2i", 0.1551, 0.568, 0.5321], ["O", "2i", 0.1708, 0.1895, 0.9427], ["O", "2i", 0.1646, 0.8447, 0.1629], ["O", "2i", 0.2943, 0.8197, 0.9601], ["O", "2i", 0.4272, 0.3035, 0.8988], ["N", "2i", 0.0383, 0.644, 0.5842], ["N", "2i", 0.1134, 0.873, 0.7258], ["N", "2i", 0.165, 0.0147, 0.6996], ["N", "2i", 0.2147, 0.7705, 0.0745], ["N", "2i", 0.2741, 0.2811, 0.9605], ["N", "2i", 0.3189, 0.3054, 0.6296], ["N", "2i", 0.3628, 0.9842, 0.3655], ["N", "2i", 0.4179, 0.1762, 0.6407], ["N", "2i", 0.4743, 0.9452, 0.6667], ["Cl", "2i", 0.4927, 0.3872, 0.3089]], "relaxed_in": "r²SCAN+rVV10", "starting_structure": "a measured one from the Crystallography Open Database"}, "ground_state": {"method": "r²SCAN+rVV10", "program": "dft", "energy_above_hull_meV_per_atom": 557, "band_gap_eV": 1.74, "magnetic_order": "none"}, "notes_on_the_results": {"notes": ["The valence bands are as high at a point near k = (0.48, −0.36, 0.25), to within 0.01 eV.", "Spin–orbit coupling doesn't change the gap in r²SCAN on this structure, and so is taken not to change HSE06's."]}, "run_times": {"this_property": ["HSE06 single point with band energies (66 atoms, 18 k-points, bands at 7 k-points): 78 s on 32 vCPUs (Intel Xeon).", "r²SCAN single point, 2 runs (66 atoms): 31 s (18 k-points) and 39 s (60 k-points) on 16 vCPUs (Intel Xeon).", "r²SCAN single point with band energies, 2 runs (66 atoms, 18 k-points): 40 s (bands at 38 k-points) and 42 s (bands at 81 k-points) on 16 vCPUs (Intel Xeon).", "r²SCAN+SOC single point with band energies (66 atoms, 18 k-points, with a search for the band edges over many further k-points): 46 s on 16 vCPUs (Intel Xeon).", "Together these used 94 vCPU-minutes.", "Of these, the runs added for a study of the band edges with spin–orbit coupling (methods run: r²SCAN, r²SCAN+SOC) used 53 vCPU-minutes.", "A calculation may also rest on runs that weren't added for it."]}}